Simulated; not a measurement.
{"formula": "La2Pd2O5", "space_group": "P4_2/m", "property": "Bader charges", "method": {"name": "r²SCAN, with Bader's analysis of the density", "program": "our DFT code", "known_error": "In our tests on over 100 crystals, our DFT code's and VASP's mean charges of an element differed by 0.01 e in the median, and by about 0.3 e at most, in perchlorates, where our DFT code's match a calculation with all the electrons."}, "notes": ["Sites are numbered by element in the order of the structure's list, and are given only where an element's atoms differ by 0.05 e or more.", "A Bader charge is not an oxidation state: in a salt it's usually smaller, and in an alloy it also counts how the atoms share the space.", "Our own script averages the atoms' charges, and gives any maximum of the density on a bond between two like atoms of a non-metal or metalloid to those atoms.", "The remaining notes are on the crystal's structure and ground state.", "In our tests on compounds of Rh, Ir, Pd, Pt or Au with oxygen or a halogen, the gap in r²SCAN was typically 30 to 50% narrower than HSE06's, which may itself be too wide."], "values": {"mean_charges_e": {"La": 2.12, "Pd": 0.78, "O": -1.16}, "charges_of_unlike_sites_e": {"O1": -1.36, "O2": -1.11}, "mean_basin_volumes_Å3": {"La": 17.5, "Pd": 16.1, "O": 11.9}}, "structure": {"cell": {"a": 6.711, "c": 5.625}, "sites": [["La", "4j", 0.1079, 0.2632, 0], ["Pd", "4j", 0.4052, 0.6898, 0], ["O", "2e", 0, 0, 0.25], ["O", "8k", 0.2018, 0.5944, 0.2423]], "relaxed_in": "r²SCAN", "starting_structure": "a measured one from the Crystallography Open Database"}, "ground_state": {"method": "r²SCAN", "program": "our DFT code", "energy_above_hull_meV_per_atom": 0, "magnetic_order": "none"}, "run_times": {"this_property": ["Our DFT code, r²SCAN single point with Bader charges (18 atoms, 144 k-points): 18 s on 4 vCPUs (AMD EPYC)."]}}